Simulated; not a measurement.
{"formula": "Fr3KH4", "space_group": "Cmmm", "property": "relaxed structure and formation energy", "method": {"name": "r²SCAN+rVV10", "program": "dft", "known_error": "On compounds with a large volume per atom in our tests, it missed measured formation enthalpies by 0.06 eV per atom and volumes by 1.7% on average."}, "notes": ["A learned potential took the relaxation's first steps, and DFT finished it. No distortion of lower symmetry was looked for, except any that an order of spins or orbitals brings, so the crystal may be unstable against one.", "The values with spin–orbit coupling rest on a further run, with no atom moved. All the others leave it out.", "The hull is built from a list of measured and predicted phases of these elements, in the same method. Most of those were relaxed by a learned potential and then loosely by DFT, which in a few left the potential's cell as it was.", "The formation energy leaves out zero-point energy, which matters with so much hydrogen.", "A label such as Fr1 counts that element's sites, in the structure's order.", "The formation energy is relative to bcc Fr (a calculated form, as the solid has never been made), bcc K and H₂ molecules.", "Our list of phases has no other structure of this formula, so none was compared.", "Nearly all the compounds of Fr from which the hull is built are copies of like elements' compounds, so a missing competing phase is likelier than usual.", "Francium has no stable isotope, so this crystal is radioactive.", "The gap in r²SCAN+rVV10 is typically 20 to 30% too narrow, by our tests."], "values": {"formation_energy_eV_per_atom": -0.222, "energy_above_hull_meV_per_atom": 25, "band_gap_eV": 1.98, "gap_is_direct": true, "least_direct_gap_eV": 1.98, "density_g_per_cm3": 4.87, "volume_Å3_per_atom": 30.38, "magnetic_order": "none", "formation_energy_with_spin_orbit_eV_per_atom": -0.227, "band_gap_with_spin_orbit_eV": 1.94, "least_direct_gap_with_spin_orbit_eV": 1.94, "dimensions_of_bonding": 3, "is_polar": false, "nearest_neighbours_Å": {"K–H": 2.96, "Fr–H": 3.12}, "neighbours": {"Fr1": "6 H (4 at 3.25 and 2 at 3.28 Å) [FrH₆ octahedron, angles 85 to 95°]", "Fr2": "6 H (4 at 3.12 and 2 at 3.13 Å) [FrH₆ octahedron, angles 85 to 95°]", "K": "6 H (2 at 2.96 and 4 at 3.00 Å) [KH₆ octahedron, angles 86 to 94°]", "H1": "2 K at 3.00 Å and 4 Fr (2 at 3.13 and 2 at 3.25 Å)", "H2": "1 K at 2.96 Å and 5 Fr (4 at 3.12 and 1 at 3.28 Å)"}, "lowest_mixture_of_other_formulas": [{"formula": "FrH", "space_group": "Fm-3m", "share_of_atoms": 0.75, "formation_energy_eV_per_atom": -0.226, "structure_is_by_analogy": true}, {"formula": "KH", "space_group": "Fm-3m", "share_of_atoms": 0.25, "formation_energy_eV_per_atom": -0.309, "structure_is_from": "the Materials Project"}], "energy_above_that_mixture_meV_per_atom": 25}, "structure": {"cell": {"a": 8.86, "b": 12.485, "c": 4.394}, "sites": [["Fr", "2a", 0, 0, 0], ["Fr", "4f", 0.25, 0.25, 0.5], ["K", "2b", 0.5, 0, 0], ["H", "4h", 0.2702, 0, 0.5], ["H", "4i", 0, 0.263, 0]], "relaxed_in": "r²SCAN+rVV10", "before_relaxation": {"source": "a guess, made by putting other elements into another crystal's structure, with its cell estimated from like compounds, by learned potentials and a fit to DFT's volumes", "space_group": "Cmmm", "cell": {"a": 8.988, "b": 12.664, "c": 4.46}, "sites": [["Fr", "2a", 0, 0, 0], ["Fr", "4f", 0.25, 0.25, 0.5], ["K", "2b", 0.5, 0, 0], ["H", "4h", 0.2701, 0, 0.5], ["H", "4i", 0, 0.2591, 0]]}}, "notes_on_the_results": {"notes": ["The relaxed crystal is itself among the listed phases, one built by analogy with a form of Cs₃KH₄.", "No moments survive from a start with parallel spins.", "The band gap is direct, at Γ. The valence bands are as high at the zone-boundary point k = (0, 1, 0.5), to within 0.01 eV. Here k is in the reciprocal axes of the conventional cell."]}, "run_times": {"relaxation_and_ground_state": ["The learned potential PET-MAD, first guess at the structure, which DFT may not use (8 atoms): 9 s on 4 vCPUs (Intel Xeon).", "r²SCAN+rVV10 single point, 3 runs (8 atoms): from 13 s (32 k-points) to 51 s (45 k-points, spin-polarised) on 4 vCPUs (Intel Xeon), summing to 85 s.", "r²SCAN+rVV10 relaxation (8 atoms, 45 k-points, 5 steps): 48 s on 4 vCPUs (Intel Xeon).", "r²SCAN+rVV10 single point with band energies, 2 runs (8 atoms, 48 k-points): 17 s (bands at 21 k-points) and 21 s (bands at 72 k-points) on 4 vCPUs (Intel Xeon).", "r²SCAN+rVV10+SOC single point with band energies (8 atoms, 32 k-points, bands at 9 k-points): 24 s on 16 vCPUs (Intel Xeon).", "Together these used 18 vCPU-minutes."]}}